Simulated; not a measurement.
{"step": "TaHF4* → TaF4* + H*", "face": "Al₃Ta(110)", "about": "Part of a network of reactions for the thermal atomic layer deposition of Al3Ta on itself. The slab was cut from the crystal at rev-vdW-DF2's lattice (a = 3.846, c = 8.550 Å), and is 8.1 Å thick, with its lowest 57% of atoms held and Al outermost. In rev-vdW-DF2 it had the lowest surface energy of 23 endings of 9 low-index faces that aren't polar, each in its smallest cell, at chemical potentials midway between those of the film's equilibria with its two neighbouring solids. In rev-vdW-DF2's tests of this slab with Cl, CO and an adatom, a finer k-mesh than the energies' moved an energy of adsorption by up to 0.01 eV (0.7%), a wider cell (where the site was the same) by 0.01 eV (0.6%), and more held layers by 0.04 eV (2.3%), where the percentages are of those energies' mean size.", "method": "Plane-wave PAW DFT in our DFT code. rev-vdW-DF2 made the structures and vibrations, from starts that learned potentials proposed, and r²SCAN+rVV10, optB88-vdW and RPBE are single points on those structures. optB88-vdW is close kin to rev-vdW-DF2, so their agreement shows little, and RPBE has no dispersion, so it binds large fragments too weakly. A star marks what is adsorbed. Each fragment is alone in its cell on a clean face, where a film that grows is crowded and rough. Energies are electronic, with no zero-point energy unless they say so. The slab is Al66Ta18, with its lowest 48 atoms held, in a cell of 1.40 nm² by 22.5 Å, with a dipole correction. Its k-mesh is 2×2 shifted for structures and 3×3 for energies, which are extrapolated from a Gaussian smearing of 0.2 eV. Each energy had a search for lower electronic states. rev-vdW-DF2's also tested for a magnet, and the other methods have spin only where it found one. Wavenumbers are with the slab held still, so by the reduced mass the stretch of a bond to one of its atoms is too low, by up to about half where that atom is much the lighter. Reactants and products are each at their lowest found, and apart, from runs that aren't among those timed here. Atoms count as bonded within 1.22 times the sum of their covalent radii plus 0.1 Å, and hollows of different stacking aren't told apart.", "search": "The learned potential PET-MAD began 18 scans and 40 guesses with the bonds half made, and refined the lowest, which it also tried at 24 other places. Another learned potential climbed from 32 copies of the lowest tops. DFT tried 3 of the lowest paths, and a lower one may exist. Moves between sites and conformers are taken to be faster than the step. One calculator jumped between all these structures, which is the likely cause of any warning on its trajectory's energy.", "known_errors": ["Against 15 barriers of small molecules on Ru, Rh, Ir and NiAl, derived from measurements (three are those of functionals that match molecular beams, one of them RPBE), the mean absolute error was 0.41 eV (46% of the mean size) in rev-vdW-DF2, 0.50 (55%) in r²SCAN+rVV10, 0.35 (39%) in optB88-vdW and 0.16 (18%) in RPBE. On average rev-vdW-DF2 put the 7 from the gas 0.56 eV (77%) too low, the 5 splittings on the surface 0.29 eV (31%) too low and the 3 recombinations 0.28 eV (22%) too high. In rev-vdW-DF2, 29 differences between them of over 0.2 eV (0.87 on average) were 58% off, and 86% had the right sign. So rev-vdW-DF2 missed our pass mark (0.2 eV and 25%, with differences under 50% off and 85% right in sign). RPBE met it. Trends between faces are barely tested. No measured case had a halogen, a precursor or a large ligand, or was on Mo or a silicide.", "In all 26 whole reactions that were checked against tabulated enthalpies (of metal halides, carbonyls and RuO₄), all four methods put the way from the gaseous precursor to the film too far uphill, by a mean 1.6 to 1.9 eV a molecule (47% to 57% of the mean size). Their spread doesn't show this error, and how it's shared among the steps is unknown.", "A random 162 steps were searched again on PET-MAD alone, about three times as hard and from another seed. In rev-vdW-DF2 its top was over 0.1 eV lower (about 14% of a typical barrier) in 24, and that much higher in 11. Only 10 of the lower ones were converged saddles that lead to the products, and those were at most 0.5 eV lower.", "As a test of the program alone, VASP made r²SCAN+rVV10 single points on the same structures for 1099 steps of smaller fragments without spin. Its barriers differed from our DFT code's by a mean 0.004 eV (0.6% of their mean size), and by at most 0.03."], "outcome": "The top is a saddle that was converged on DFT's forces, with a negative curvature along its mode. DFT relaxations from its two sides gave the structures before and after it. Those could stop at 0.05 eV/Å, so either may be a shelf and no true minimum.", "top_above_the_reactants_eV": {"rev-vdW-DF2": 0.3, "r²SCAN+rVV10": 0.33, "optB88-vdW": 0.33, "RPBE": 0.26, "range": "0.07 eV, 23% of their mean size (0.03 eV without RPBE)"}, "reaction_energy_eV": {"rev-vdW-DF2": 0.3, "r²SCAN+rVV10": 0.38, "optB88-vdW": 0.32, "RPBE": 0.26, "range": "0.12 eV, 38% of their mean size (0.08 eV without RPBE)", "signs": "agree"}, "rates": {"about": "By transition-state theory, at kT/h over the highest in free energy of the top and the two sides, with no tunnelling, diffusion or count of equivalent paths. Where two fragments meet, a constant is per site, and is to be multiplied by both coverages. The adsorbate's atoms vibrate harmonically on a rigid slab, with imaginary modes and those under 50 cm⁻¹ raised to that, which understates the entropy of what is loosely bound.", "°C": [200, 300, 400], "forward": {"rev-vdW-DF2_zero_point_change_to_the_top_eV": -0.07, "rev-vdW-DF2_prefactor_over_the_top_at_300_°C_per_s": "9.8e+12", "log10_rate_constant_per_s": {"rev-vdW-DF2": [10.4, 10.9, 11.3], "r²SCAN+rVV10": [10.1, 10.7, 11.1], "optB88-vdW": [10.1, 10.7, 11.1], "RPBE": [10.8, 11.3, 11.6], "range": [0.7, 0.6, 0.5], "range_without_RPBE": [0.3, 0.2, 0.2]}}, "backward": {"rev-vdW-DF2_zero_point_change_to_the_top_eV": 0.02, "rev-vdW-DF2_prefactor_over_the_top_at_300_°C_per_s": "3.6e+12", "log10_rate_constant_per_s": {"rev-vdW-DF2": [12.4, 12.4, 12.4], "r²SCAN+rVV10": [12.9, 12.8, 12.8], "optB88-vdW": [12.3, 12.3, 12.4], "RPBE": [12.3, 12.4, 12.4], "range": [0.6, 0.5, 0.4], "range_without_RPBE": [0.6, 0.5, 0.4]}}}, "in_rev-vdW-DF2": {"apart": {"TaHF4*": "Ta to 4 Al and 1 Ta; F to 1 Al (×3); H to 1 Al", "TaF4*": "Ta to 4 Al and 1 Ta; F to 1 Al (×4)", "H*": "H to 2 Al"}, "along_the_path": {"before": {"eV_against_the_top_on_the_structures_mesh": -0.3, "parting_Ta1–H6_Å": 1.91, "bonded": "Ta to 4 Al and 1 Ta; F to 1 Al (×3); H to 1 Al"}, "top": {"eV_against_the_top_on_the_structures_mesh": 0.0, "parting_Ta1–H6_Å": 2.48, "bonded": "Ta to 4 Al and 1 Ta; F to 1 Al (×3); H to 2 Al"}, "after": {"eV_against_the_top_on_the_structures_mesh": -0.11, "parting_Ta1–H6_Å": 3.1, "bonded": "Ta to 4 Al and 1 Ta; F to 1 Al (×4); H to 2 Al"}}, "at_the_top": {"bonds_to_the_slab_Å": {"Ta1–Ta(s)": [2.67], "Ta1–Al(s)": [2.94, 2.97, 2.98, 3.02], "F2–Al(s)": [2.08], "F3–Al(s)": [1.92], "F4–Al(s)": [1.85], "H6–Al(s)": [1.73, 1.95]}, "own_bonds_Å": {"Ta1–F2": 2.0, "Ta1–F3": 2.06, "Ta1–F4": 2.11, "Ta1–F5": 1.91}, "bader_charge_e": -2.33, "bader_charges_e": {"Ta1": 1.63, "F2": -0.8, "F3": -0.83, "F4": -0.84, "F5": -0.69, "H6": -0.8}, "work_function_eV": {"clean": 4.01, "with_it": 4.2}, "d_band_centre_of_the_bonded_atoms_when_clean_eV": 0.47, "largest_move_of_a_slab_atom_Å": 0.15, "wavenumbers_cm-1": "178i 72 85 100 112 147 186 198 267 289 346 397 420 435 513 585 856 1388", "structure_Å": "Ta1 0.00 0.00 1.49; F2 -1.57 1.17 1.94; F3 -1.38 -1.49 1.85; F4 1.12 -1.75 1.84; F5 1.59 0.71 2.27; H6 0.17 2.46 1.22; Ta(s) -0.01 0.00 -1.19; Al(s) 1.40 -2.20 0.06; Al(s) -1.42 2.19 0.14; Al(s) -1.48 -2.15 0.05; Al(s) 1.39 2.24 0.02"}}, "notes": ["In r²SCAN+rVV10 the top lies below the reactants or the products, so the barrier is only the rise to the higher of those."], "run_times": ["a search for a fragment's poses with the learned potential PET-MAD (90 atoms): 616 s on 16 vCPUs (AMD EPYC).", "a search for a step's saddles with the learned potential PET-MAD (90 atoms): 366 s on 16 vCPUs (AMD EPYC).", "rev-vdW-DF2 search for a saddle and its ends in our DFT code, with the learned potential PET-MAD choosing the steps (90 atoms): 605 s on 16 vCPUs (AMD EPYC).", "rev-vdW-DF2 relaxation of a slab in our DFT code (84 atoms): 35 s on 16 vCPUs (AMD EPYC).", "rev-vdW-DF2 single point on a slab in our DFT code, with a search for lower electronic states, 3 runs (84 to 90 atoms): 15 to 182 s each on 16 vCPUs (AMD EPYC).", "r²SCAN+rVV10 single point on a slab in our DFT code, with a search for lower electronic states, 2 runs (84 to 90 atoms): 89 to 177 s each on 16 vCPUs (AMD EPYC, Intel Xeon).", "optB88-vdW single point on a slab in our DFT code, with a search for lower electronic states, 2 runs (84 to 90 atoms): 43 s each on 16 vCPUs (AMD EPYC).", "RPBE single point on a slab in our DFT code, with a search for lower electronic states, 2 runs (84 to 90 atoms): 25 to 78 s each on 16 vCPUs (AMD EPYC, Intel Xeon).", "searches for saddles and their ends with a learned potential, and not DFT (90 atoms): 7 s on one shared H100.", "rev-vdW-DF2 force constants of an adsorbate by finite differences in our DFT code (90 atoms): 1,347 s on 16 vCPUs (Intel Xeon)."]}